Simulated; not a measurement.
{"formula": "MnF2", "space_group": "P4_2/mnm", "property": "the elastic constants, and the bulk, shear and Young's moduli", "method": {"name": "small strains, starting from the crystal as relaxed in BEEF-vdW", "program": "VASP 6.6.1", "run_in": "BEEF-vdW", "as_run": ["VASP strained the relaxed crystal, in BEEF-vdW."], "in_general": "The cell is strained slightly along each independent direction, its atoms are relaxed, and the elastic constants are read from the stresses, in the ground state's own method and magnetic order. The moduli are Hill's means for a dense polycrystal at 0 K. They say how a perfect crystal gives at first, and nothing of when it yields or breaks. Our DFT code, VASP or ABINIT gives the forces and stresses, and our own scripts fit the constants to them. Outside our DFT code they also relax the atoms, and they correct VASP's stress for its cutoff."}, "notes": ["VASP strained the relaxed crystal, in BEEF-vdW."], "caution": "Some of these results are doubtful; see the notes after them.", "structure": {"cell": {"a": 4.99, "c": 3.355}, "sites": [["Mn", "2a", 0, 0, 0], ["F", "4f", 0.3039, 0.3039, 0]], "relaxed_in": "BEEF-vdW", "starting_structure": "a measured one from the Crystallography Open Database"}, "values": {"bulk_modulus_in_GPa": 80, "shear_modulus_in_GPa": 27, "Young's_modulus_in_GPa": 74}, "notes_on_the_results": {"notes": ["Elastic constants in GPa (atoms relaxed under strains of about 1%, x along a and y in the plane of a and b): C₁₁ = 92.7, C₁₂ = 72.0, C₁₃ = 63.5, C₃₃ = 146, C₄₄ = 27.1, C₆₆ = 61.0.", "A polycrystal, by Hill's mean: bulk modulus 79.9 GPa, shear modulus 27.5 GPa, Young's modulus 73.9 GPa, Poisson's ratio 0.35. The crystal is so anisotropic that the mean is only a rough guide, since Reuss's and Voigt's bounds put the shear modulus between 23.0 and 31.9 GPa."]}, "run_times": {"this_calculation": ["The learned potential PET-OMat, finite-difference Hessian to precondition DFT's relaxation, 5 runs (6 atoms): 8 to 10 s each on 4 vCPUs (AMD EPYC), summing to 46 s.", "VASP, BEEF-vdW relaxation in a fixed cell for the elastic constants, 5 runs (6 atoms, 192 k-points, spin-polarised): from 78 s (2 steps) to 4.3 min (3 steps) on 16 vCPUs, summing to 14 min.", "Together these used 3.8 vCPU-hours."]}}